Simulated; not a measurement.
{"formula": "HoIrGe", "space_group": "Pnma", "property": "orbital make-up of the electronic states", "method": {"name": "r²SCAN, with Löwdin's projections of the states", "program": "our DFT code", "known_error": "In our tests on 61 crystals, our DFT code and VASP agreed within 0.05 eV on a centre and 1 point on a share nine times in ten, but another choice of orbitals often changes a share by 10 to 60% of itself, and typically moves a centre by 0.1 eV, or by 0.3 for an early metal's d and 0.7 for a metal's p."}, "notes": ["Our DFT code projects the states on free atoms' orbitals, made orthogonal by Löwdin's method, and our own script averages over energy, so counts and shares are approximate.", "A shell's centre is the mean energy of the middle 80% of its filled states, over all its element's atoms, and its marks are the means around their 10% and 90% points. Its count includes its share of the bonds, so a formally empty shell has one too.", "Energies are from the Fermi level, and states are counted down to −12 eV, or −17 for Ho 5d, Ge 4s and Ge 4p. A shell may have gaps between its marks, so its centre is a mean and needn't be a level. Weight in a distant band can pull a mark far out, and the centre too.", "Densities of states are of both spins, and are converged to about 5%, except beside narrow peaks and in dips. Those at the Fermi level are averaged over about 0.1 eV, so beside a steep edge they take in its tail.", "The rest of the states lies in shells that aren't named, such as most elements' outer s, or in no orbital, as between the atoms. Most metals' empty p shells aren't projected on, so their neighbours' counts and shares take in part of that weight.", "The d shell of Ho is wide enough to take in part of the neighbours' states, so its weight in the filled states and at the Fermi level can be too high.", "These states are calculated without spin–orbit coupling, which would split Ir 5d.", "The remaining notes are on the crystal's structure and ground state.", "Ho is calculated as trivalent, with its 4f electrons held in the core, so their moment and levels are left out. Its PAW file is pslibrary's, regenerated with an added f projector that was set by agreement with VASP.", "The ground state's values with spin–orbit coupling are our DFT code's without it, plus the changes that VASP finds in r²SCAN, since our DFT code can't add it with our PAW files that hold 4f electrons in the core."], "values": {"filled_shells": {"Ho 5d": {"electrons_per_atom": 2.2, "centre_eV": -2.83, "lower_mark_eV": -7.8, "upper_mark_eV": -0.5}, "Ir 5d": {"electrons_per_atom": 8.0, "centre_eV": -2.94, "lower_mark_eV": -4.9, "upper_mark_eV": -1.3}, "Ge 4s": {"electrons_per_atom": 1.3, "centre_eV": -9.51, "lower_mark_eV": -10.5, "upper_mark_eV": -4.8}, "Ge 4p": {"electrons_per_atom": 2.9, "centre_eV": -3.67, "lower_mark_eV": -5.8, "upper_mark_eV": -0.8}}, "states_at_the_fermi_level_per_eV_per_atom": 0.31, "mean_states_per_eV_per_atom_in_ranges_from_the_fermi_level": {"−1.5 to 0 eV": 0.56, "−0.3 to 0 eV": 0.37, "0 to 0.3 eV": 0.31, "0 to 1.5 eV": 0.43}, "shares_at_the_fermi_level_percent": {"Ho 5d": 35, "Ir 5d": 32, "Ge 4p": 22, "Ge 4s": 3, "the rest": 8}, "states_at_the_fermi_level_per_eV_per_atom_of_its_element": {"Ho 5d": 0.33, "Ir 5d": 0.3, "Ge 4s": 0.026, "Ge 4p": 0.2}}, "structure": {"cell": {"a": 6.823, "b": 4.273, "c": 7.558}, "sites": [["Ho", "4c", 0.0048, 0.25, 0.1922], ["Ir", "4c", 0.1601, 0.25, 0.5647], ["Ge", "4c", 0.2918, 0.25, 0.8892]], "relaxed_in": "r²SCAN", "starting_structure": "a calculated one from the Materials Project"}, "ground_state": {"method": "r²SCAN", "program": "our DFT code", "energy_above_hull_meV_per_atom": 0, "magnetic_order_without_4f_moments": "none"}, "notes_on_the_results": {"notes": ["Within 1.5 eV of the Fermi level the density of states, per eV and atom and averaged over about 0.1 eV, is highest (0.80) at −0.85 eV. Within 1.5 eV of the Fermi level it is lowest (0.30) at +0.25 eV."]}, "run_times": {"this_property": ["Our DFT code, r²SCAN single point with density of states (12 atoms, 200 k-points, 1,350-point k-mesh for the density of states): 33 s on 16 vCPUs (AMD EPYC)."]}}